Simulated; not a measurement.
{"material": "amorphous Fe₇₈P₁₃Nb₉", "nominal_atomic_percent": {"Fe": 78.0, "Nb": 9.0, "P": 13.0}, "how_its_cells_were_made": "The learned potential PET-OMat-S 1.0 cooled 4 melts of about 100 atoms (starting temperature 1800 to 1900 K) at 20 to 21 K/ps, with its pressure corrected to DFT's, to 45% of their starting temperature, and then to 300 K in a few ps. VASP, in r²SCAN at one k-point, with collinear spin from a ferromagnetic start, then relaxed each glass's atoms and volume at 0 K. So fast a quench leaves more disorder than a real glass has, and the composition may really crystallise or unmix.", "cell": "Number 4 of 4. One cell's values scatter about the glass's.", "atoms_in_the_cell": {"Fe": 78, "Nb": 9, "P": 13}, "structure": {"method": "A learned potential's quench, relaxed in r²SCAN by VASP.", "cubic_cell_side_angstrom": 10.759, "positions_angstrom": {"Fe": [[8.5, 9.62, 4.97], [0.1, 5.52, 9.55], [9.5, 9.82, 9.14], [5.77, 1.4, 2.3], [1.1, 2.67, 5.8], [3.6, 0.16, 1.78], [3.52, 3.27, 2.37], [3.27, 8.21, 8.49], [1.72, 0.06, 6.2], [4.14, 9.06, 6.26], [8.54, 0.62, 7.18], [1.8, 8.21, 6.25], [4.15, 5.1, 0.69], [4.38, 2.25, 0.27], [7.28, 10.32, 2.74], [7.12, 4.99, 3.87], [10.44, 7.45, 4.99], [6.42, 6.26, 10.47], [5.88, 7.55, 8.01], [9.11, 1.59, 10.19], [8.6, 7.09, 8.61], [3.12, 8.22, 1.91], [2.15, 8.98, 10.67], [2.9, 9.79, 4.12], [0.6, 0.49, 10.36], [0.82, 7.25, 1.12], [2.5, 6.57, 10.38], [9.91, 4.83, 5.16], [7.7, 9.2, 7.56], [1.42, 4.5, 0.98], [3.43, 0.03, 10.09], [5.41, 10.37, 4.37], [5.79, 10.54, 0.36], [9.85, 2.58, 4.02], [10.17, 9.15, 6.85], [6.99, 8.36, 1.21], [3.8, 7.51, 4.25], [9.0, 4.93, 7.64], [6.86, 7.96, 3.67], [5.32, 6.7, 2.14], [3.13, 3.45, 4.85], [1.03, 3.77, 3.28], [7.28, 0.28, 9.18], [1.23, 10.13, 1.9], [2.67, 4.23, 9.56], [10.53, 2.09, 1.51], [7.87, 6.21, 1.77], [6.7, 5.28, 8.06], [4.01, 6.43, 6.54], [5.63, 2.96, 4.34], [10.22, 0.65, 5.46], [8.15, 1.99, 1.98], [1.4, 9.94, 8.41], [4.54, 5.17, 3.86], [0.55, 4.17, 7.59], [0.5, 7.84, 9.03], [2.64, 5.88, 2.52], [3.84, 1.23, 5.96], [6.1, 0.4, 6.7], [5.11, 1.46, 8.83], [5.57, 3.92, 9.72], [7.31, 2.68, 8.21], [9.05, 7.52, 0.08], [4.39, 5.92, 8.94], [8.52, 10.39, 0.63], [6.8, 2.05, 10.72], [0.44, 9.62, 4.4], [1.98, 6.2, 7.96], [5.34, 9.7, 8.72], [2.09, 1.96, 0.82], [0.54, 3.05, 10.03], [9.08, 4.22, 2.57], [7.47, 3.83, 5.96], [0.03, 1.15, 7.93], [4.72, 8.12, 10.62], [0.08, 5.94, 3.01], [9.68, 0.33, 3.04], [9.44, 2.74, 6.39]], "Nb": [[1.52, 1.26, 3.66], [6.23, 4.0, 1.71], [2.4, 1.95, 8.4], [9.52, 8.54, 2.55], [8.01, 6.88, 6.11], [8.31, 4.39, 10.32], [1.73, 5.67, 5.2], [5.03, 3.43, 7.03], [7.65, 1.46, 4.66]], "P": [[5.18, 9.12, 2.37], [5.91, 5.49, 5.75], [10.01, 5.56, 0.9], [4.01, 1.42, 3.75], [9.59, 3.03, 8.59], [1.45, 7.78, 3.5], [6.34, 8.79, 5.81], [2.72, 4.21, 7.06], [7.19, 8.7, 9.78], [10.59, 9.17, 0.31], [10.58, 6.55, 7.08], [3.54, 10.64, 7.76], [8.76, 6.52, 3.82]]}}, "density": {"method": "The volume that VASP's r²SCAN gave after the learned potential's quench.", "known_error": "Against 31 measured amorphous metals it was 3% high on average, and its root-mean-square error in a change was 9%.", "g_per_cm3": 7.46}}